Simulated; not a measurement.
{"formula": "RbGeH3", "space_group": "P2_1/m", "property": "electric field gradients and quadrupole couplings", "method": {"name": "r²SCAN", "program": "dft", "known_error": "In our tests on 74 crystals, 83 quadrupole couplings of various elements lay typically 10% from the measured ones, and within 25% four times in five, though small ones can be far off."}, "notes": ["The gradients are for atoms at rest. Vzz is the tensor's principal value of largest size. A coupling is the size of eQVzz/h, for the isotope's tabulated quadrupole moment Q (Stone, IAEA, INDC(NDS)-0833, 2021). A site's number counts its element's sites in the structure's order.", "Our tests had no ²H.", "The remaining notes are on the crystal's structure and ground state.", "The gap in r²SCAN is typically 20 to 30% too narrow, by our tests."], "values": {"sites": {"Rb": {"Vzz_1e21_V_per_m2": -1.33, "asymmetry": 0.05, "Vzz_axis": "at 41° to the line to its nearest atom, an H", "isotope": "87Rb", "quadrupole_coupling_size_MHz": 4.3, "highest_NQR_line_MHz": 2.15}, "Ge": {"Vzz_1e21_V_per_m2": -14.5, "asymmetry": 0.07, "isotope": "73Ge", "quadrupole_coupling_size_MHz": 68.7, "highest_NQR_line_MHz": 11.4}, "H1": {"Vzz_1e21_V_per_m2": 1.03, "asymmetry": 0.11, "isotope": "2H", "quadrupole_coupling_size_MHz": 0.071, "highest_NQR_line_MHz": 0.055}, "H2": {"Vzz_1e21_V_per_m2": 1.0, "asymmetry": 0.06, "isotope": "2H", "quadrupole_coupling_size_MHz": 0.069, "highest_NQR_line_MHz": 0.053}}}, "structure": {"cell": {"a": 4.961, "b": 5.593, "c": 7.283, "beta": 110.74}, "sites": [["Rb", "2e", 0.1387, 0.25, 0.2508], ["Ge", "2e", 0.3828, 0.25, 0.8187], ["H", "2e", 0.7129, 0.25, 0.8377], ["H", "4f", 0.3061, 0.0434, 0.6553]], "relaxed_in": "r²SCAN", "starting_structure": "a calculated one, made by putting other elements into a structure from the Materials Project or the Crystallography Open Database and relaxing it with the learned potential PET-OMat"}, "ground_state": {"method": "r²SCAN", "program": "dft", "energy_above_hull_meV_per_atom": 0, "magnetic_order": "none"}, "run_times": {"this_property": ["r²SCAN single point with electric field gradients (10 atoms, 200 k-points): 12 s on 4 vCPUs (Intel Xeon)."]}}